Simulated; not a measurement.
{"formula": "C19H13Cl2NO2S", "space_group": "P-1", "property": "relaxed structure and formation energy", "method": {"name": "r²SCAN+rVV10", "program": "dft", "known_error": "On molecular and organic crystals with hydrogen in our tests, none with a Hubbard U, it put 14 formation energies 0.1 eV per atom below their measured enthalpies, and made volumes 5% too small, on average. Its competing phases and elements may have used any of our builds. Put on one zero, their energies agreed within 0.13 meV per atom in nine of ten, but about one magnetic run in fifty ended in another state."}, "notes": ["The hull is built from a list of measured and predicted phases of these elements, in the same method. Most of those were relaxed by a learned potential and then loosely by DFT, which in a few left the potential's cell as it was.", "The formation energy leaves out zero-point energy, which matters with so much hydrogen.", "The cohesive energy is relative to free atoms, and not to free molecules.", "An organic compound can lie far above the hull and still keep, since its bonds change only over high barriers.", "The groups are judged by their atoms' distances, and leave out bonds to metals.", "A label such as C1 counts that element's sites, in the structure's order.", "The formation energy is relative to graphite, H₂ molecules, O₂ molecules, N₂ molecules, orthorhombic S₈ and Cl₂ molecules.", "Our list of phases has no other structure of this formula, so none was compared.", "In a crystal of molecules, the gap in r²SCAN+rVV10 was typically 35 to 45% narrower than by G₀W₀ in our tests."], "structure": {"cell": {"a": 8.071, "b": 8.416, "c": 13.194, "alpha": 71.59, "beta": 77.32, "gamma": 85.24}, "sites": [["C", "2i", 0.0022, 0.3948, 0.3332], ["C", "2i", 0.0598, 0.4108, 0.8673], ["C", "2i", 0.0813, 0.4824, 0.1375], ["C", "2i", 0.1397, 0.4993, 0.6706], ["C", "2i", 0.1141, 0.3844, 0.2381], ["C", "2i", 0.1696, 0.4019, 0.7718], ["C", "2i", 0.189, 0.8457, 0.2101], ["C", "2i", 0.2009, 0.9618, 0.2633], ["C", "2i", 0.2159, 0.9677, 0.6765], ["C", "2i", 0.2321, 0.8899, 0.097], ["C", "2i", 0.2541, 0.1239, 0.2032], ["C", "2i", 0.2538, 0.2053, 0.382], ["C", "2i", 0.2579, 0.2569, 0.2567], ["C", "2i", 0.2905, 0.0499, 0.0369], ["C", "2i", 0.3011, 0.1661, 0.0897], ["C", "2i", 0.4102, 0.776, 0.7843], ["C", "2i", 0.4123, 0.3187, 0.3594], ["C", "2i", 0.4405, 0.7902, 0.6019], ["C", "2i", 0.4366, 0.3382, 0.2363], ["H", "2i", 0.0819, 0.3319, 0.9459], ["H", "2i", 0.1418, 0.9562, 0.7579], ["H", "2i", 0.1465, 0.7201, 0.2574], ["H", "2i", 0.1664, 0.4789, 0.0624], ["H", "2i", 0.1671, 0.9255, 0.3517], ["H", "2i", 0.2241, 0.4918, 0.5962], ["H", "2i", 0.138, 0.9391, 0.6269], ["H", "2i", 0.2238, 0.8001, 0.0552], ["H", "2i", 0.2644, 0.0948, 0.6382], ["H", "2i", 0.2792, 0.3183, 0.7756], ["H", "2i", 0.2842, 0.0742, 0.4203], ["H", "2i", 0.3297, 0.0823, 0.9489], ["H", "2i", 0.3496, 0.2897, 0.0431], ["O", "2i", 0.344, 0.8001, 0.8693], ["O", "2i", 0.4075, 0.8288, 0.512], ["N", "2i", 0.3563, 0.8483, 0.6864], ["S", "2i", 0.0538, 0.2601, 0.4545], ["Cl", "2i", 0.3843, 0.4994, 0.3995], ["Cl", "2i", 0.4724, 0.5367, 0.1396]], "relaxed_in": "r²SCAN+rVV10", "before_relaxation": {"source": "a measured one from the Crystallography Open Database", "space_group": "P-1", "cell": {"a": 8.339, "b": 8.681, "c": 13.268, "alpha": 71.08, "beta": 77.21, "gamma": 85.31}, "sites": [["C", "2i", 0.0188, 0.3888, 0.3361], ["C", "2i", 0.051, 0.4231, 0.8602], ["C", "2i", 0.0873, 0.4781, 0.1414], ["C", "2i", 0.1218, 0.5119, 0.6662], ["C", "2i", 0.1244, 0.3813, 0.2397], ["C", "2i", 0.153, 0.417, 0.7653], ["C", "2i", 0.1885, 0.8624, 0.2123], ["C", "2i", 0.2028, 0.9753, 0.2641], ["C", "2i", 0.2122, 0.9463, 0.6954], ["C", "2i", 0.2313, 0.9033, 0.1019], ["C", "2i", 0.2585, 0.131, 0.2036], ["C", "2i", 0.2645, 0.205, 0.3805], ["C", "2i", 0.2645, 0.2595, 0.2561], ["C", "2i", 0.2887, 0.0548, 0.0418], ["C", "2i", 0.3026, 0.1678, 0.091], ["C", "2i", 0.4112, 0.7604, 0.7932], ["C", "2i", 0.4192, 0.3138, 0.3569], ["C", "2i", 0.4349, 0.7908, 0.6106], ["C", "2i", 0.4371, 0.3418, 0.234], ["H", "2i", 0.0753, 0.3599, 0.9266], ["H", "2i", 0.1174, 0.8885, 0.7439], ["H", "2i", 0.1495, 0.7586, 0.2533], ["H", "2i", 0.1562, 0.4764, 0.0763], ["H", "2i", 0.1748, 0.9461, 0.3396], ["H", "2i", 0.193, 0.51, 0.6019], ["H", "2i", 0.1927, 0.9862, 0.6226], ["H", "2i", 0.2213, 0.8277, 0.0676], ["H", "2i", 0.2328, 0.0363, 0.7177], ["H", "2i", 0.2443, 0.3479, 0.7679], ["H", "2i", 0.291, 0.0888, 0.4083], ["H", "2i", 0.3189, 0.0818, 0.9664], ["H", "2i", 0.342, 0.2708, 0.0485], ["O", "2i", 0.3502, 0.7748, 0.8798], ["O", "2i", 0.3991, 0.8334, 0.5228], ["N", "2i", 0.355, 0.8364, 0.6983], ["S", "2i", 0.0724, 0.2552, 0.455], ["Cl", "2i", 0.3955, 0.4826, 0.4022], ["Cl", "2i", 0.4658, 0.5403, 0.143]]}}, "values": {"formation_energy_eV_per_atom": -0.092, "energy_above_hull_meV_per_atom": 267, "cohesive_energy_eV_per_atom": 5.17, "band_gap_eV": 3.01, "gap_is_direct": false, "least_direct_gap_eV": 3.05, "density_g_per_cm3": 1.56, "volume_Å3_per_atom": 10.91, "magnetic_order": "none", "covalent_groups_of_non_metals_per_formula_unit": {"C19H13Cl2NO2S": 1}, "dimensions_of_bonding": 0, "is_polar": false, "nearest_neighbours_Å": {"C–H": 1.08, "C–O": 1.2, "C–N": 1.38, "C–C": 1.39, "C–Cl": 1.74, "C–S": 1.76}, "neighbours": {"C1": "2 C at 1.39 and 1.40 Å (122° apart) and 1 S at 1.76 Å", "C2, C3, C4, C6, C7, C8, C10, C14 and C15": "1 H at 1.08 Å and 2 C at 1.39 to 1.40 Å (C–C–C 119 to 121°)", "C5 and C11": "3 C at 1.39 to 1.52 Å", "C9": "3 H at 1.09 Å and 1 N at 1.45 Å", "C12": "1 H at 1.09 Å, 2 C at 1.56 and 1.58 Å (C–C–C 90°) and 1 S at 1.79 Å", "C13": "4 C at 1.51 to 1.58 Å", "C16 and C18": "1 O at 1.20 to 1.21 Å, 1 N at 1.38 to 1.39 Å and 1 C at 1.52 to 1.53 Å", "C17 and C19": "3 C at 1.52 to 1.58 Å and 1 Cl at 1.74 to 1.75 Å", "H1, H2, H3, H4, H5, H6, H7, H8, H9, H10, H11, H12 and H13": "1 C at 1.08 to 1.09 Å", "O1 and O2": "1 C at 1.20 to 1.21 Å", "N": "3 C (1 at 1.38, 1 at 1.39 and 1 at 1.45 Å)", "S": "2 C at 1.76 and 1.79 Å (92° apart)", "Cl1 and Cl2": "1 C at 1.74 to 1.75 Å"}, "lowest_mixture_of_other_formulas": [{"formula": "C", "share_of_atoms": 0.474}, {"formula": "NH4Cl", "space_group": "P-43m", "share_of_atoms": 0.158, "formation_energy_eV_per_atom": -0.706, "structure_is_from": "the Materials Project"}, {"formula": "(H3O)Cl·2H2O", "space_group": "Cc", "share_of_atoms": 0.145, "formation_energy_eV_per_atom": -1.036, "structure_is_from": "the Materials Project"}, {"formula": "CH4", "space_group": "I-43m", "share_of_atoms": 0.132, "formation_energy_eV_per_atom": -0.258, "structure_is_from": "the Materials Project"}, {"formula": "(H3O)Cl", "space_group": "R3m", "share_of_atoms": 0.066, "formation_energy_eV_per_atom": -0.969, "structure_is_from": "the Materials Project"}, {"formula": "S", "share_of_atoms": 0.026}], "energy_above_that_mixture_meV_per_atom": 267}, "measured": ["The calculation began from the structure of COD 2207426 (Acta Crystallographica E, 2005, doi:10.1107/S1600536805038687)."], "notes_on_the_results": {"notes": ["DFT reaches this structure both by itself and after a learned potential has taken the relaxation's first steps. No distortion of lower symmetry was looked for, except any that an order of spins or orbitals brings, so the crystal may be unstable against one.", "Its volume ends 6% smaller than in the measured structure from which it began. The calculation leaves out thermal and zero-point expansion.", "The strongest bonds, judged by their lengths, form separate C₁₉H₁₃O₂NSCl₂ groups, and the shortest contact between those is H–O at 2.31 Å. Between atoms other than H it is C–O at 3.25 Å.", "No moments survive from a start with parallel spins.", "The band gap is indirect, from the zone-boundary point k = (0, 0.5, 0.5) to the zone-boundary point k = (0.5, 0, 0.5). The least direct gap lies at a point near k = (0.44, −0.1, 0.07). Here k is in the reciprocal axes of the conventional cell."]}, "run_times": {"relaxation_and_ground_state": ["The learned potential PET-MAD, first guess at the structure, which DFT may not use (76 atoms): 48 s on 4 vCPUs (Intel Xeon).", "r²SCAN+rVV10 single point, 2 runs (76 atoms, 12 k-points, spin-polarised): 17 to 38 s each on 16 vCPUs.", "r²SCAN+rVV10 relaxation, 4 runs (76 atoms): from 18 s (12 k-points, 2 steps) to 70 s (72 k-points, 2 steps) on 16 vCPUs (Intel Xeon), summing to 3.3 min.", "r²SCAN+rVV10 single point with band energies, 2 runs (76 atoms, 12 k-points): 43 s (bands at 96 k-points) and 43 s (bands at 61 k-points) on 16 vCPUs (Intel Xeon).", "Together these used 93 vCPU-minutes."]}}